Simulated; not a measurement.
{"film": "Rh", "face": "Rh(111)", "precursor": "Rh(EtCp)(chd)", "co_reactants": ["H2"], "abbreviations": {"EtCpH": "1-ethylcyclopentadiene, C7H10", "EtCp": "ethylcyclopentadienyl, C7H9", "chd": "1,3-cyclohexadiene, C6H8", "C6H6": "benzene, C6H6"}, "about": "A calculated cycle of thermal atomic layer deposition (ALD), in growth on one face of the film itself, so it says nothing of nucleation on another material. Its values are calculated, and use a measurement only where they say so. The precursor and the process may never have been tried, and volatility wasn't calculated. * marks an adsorbed species, (g) a gas and (s) a solid. Formulas show which atoms are joined, and no multiple bonds.", "caveat": "In rev-vdW-DF2's tests of this slab with Cl, CO and an adatom, a finer k-mesh than the energies' moved an energy of adsorption by up to 0.01 eV (0.6%), a wider cell (where the site was the same) by 0.04 eV (2.1%), and more held layers by 0.06 eV (3.0%), where the percentages are of those energies' mean size. The clean slab has no moment in rev-vdW-DF2, but r²SCAN+rVV10 has a magnetic state that is 3 meV an atom lower, which isn't used.", "series": ["Thermal ALD on Rh(111) with H2, in which the metal's precursor changes", "Thermal ALD on Rh(111) from Rh(EtCp)(chd), in which the co-reactant changes", "Thermal ALD from Rh(EtCp)(chd) and H2, in which the film or its face changes"], "conditions": "Rh(EtCp)(chd) at 10 Pa for 2 s, then H2 at 100 Pa for 10 s, each followed by 5 s in vacuum.", "method": {"slab": "The slab was cut from the crystal at rev-vdW-DF2's lattice (a = 3.811 Å), and is 6.6 Å thick, with its lowest 50% of atoms held.", "dft": "Plane-wave PAW DFT in our DFT code. Each adsorbed fragment and each step was calculated alone on a slab about 11 to 14 Å wide. Learned potentials proposed poses and paths, and rev-vdW-DF2 gave the structures and the adsorbates' harmonic vibrations. r²SCAN+rVV10, optB88-vdW and RPBE are single points on those. optB88-vdW is close kin to rev-vdW-DF2, so their agreement shows little. RPBE has no dispersion, and can leave a molecule unbound on those structures, which acts as a false barrier to its landing, so its kinetics means little for bulky precursors.", "network": "The steps were listed by rule: the loss of each ligand, the scissions of small fragments, chosen transfers of H and of ligands, and the ways to volatile products. A step outside that list may be faster. A metal complex or silane that any of our cycles doses is taken only in the pose in which it lands, even where a step makes it on the face. Some have a form that is lower by 0.2 to about 2 eV, so such a step can be far too slow. A larger ligand breaks down only by the one or two routes that a rough search with the learned potential PET-MAD found easiest, and takes H in one order. That choice matters: for one Ru precursor, adding other cycles' carbon fragments cut the growth 7 to 600 times, and the precursor's own deposition thousands of times.", "rates": "Harmonic transition-state theory, on the adsorbates' own modes less a saddle's lowest, with those under 50 cm⁻¹ raised to that, and ideal gases with their full entropy. There's no tunnelling, and equivalent paths count once. Diffusion and a molecule's landing in its adsorbed state are assumed to have no barrier. An atom joins or leaves a solid, with no barrier, as a bare adatom. On a flat face a lone one usually lies well above the solid, so the last ligand may leave more easily at a real step or island. A metal atom can also do so with one of the face's O, as at a kink, and in a further run with one halogen. Either can give etching, which may or may not be real. Where DFT's layers of a compound film's own elements, or of Al or Zn, gather into islands, atoms also pass straight between those and the solids, which can speed etching as well as growth, though a step's values are a lone adatom's. Other atoms first have to leave theirs.", "simulation": "Our own mean-field rate equations, with 15 sites a nm² and nothing fitted to measurements, ran from the clean face for up to 100 cycles. Residues can go on building up for thousands, so even a growth that isn't marked as still changing may later fall, or stop. By-products never return, one with a metal, Si or B but no C or H leaves no faster than its vapour pressure in that functional allows (where it isn't also a reactant, and the calculated solids and 100 Pa of O2 can make it up; RPBE's is often many powers of ten above the others', and can give false etching), and the face keeps its structure. In a cycle, residues stay on top and block the face, and a solid that their chemical potentials favour is only noted. The precursor was also run by itself, on the steps that all its cycles on this face share, and once more with its metal's carbides, nitrides, oxides and phosphides free to grow and one atomic layer of the film within reach. Any carbon of its own can also become graphite, with no barrier, in a third such run, and in no other. In those three its own O, and its N except on a nitride, are crowded as its other fragments are. No other solid has a surface of its own, so the model can miss the growth of an oxide that ends a real window. The cycles ended sooner only where they repeated exactly, or were very slow to integrate. Any others are marked as still changing if their deposit varied by over 5% plus 0.005 atoms a nm² in the last 30, unless they swing. A swing's mean can depend on the time steps. Bare foreign adatoms that are under 1e-20 a site name no solid, unless the face also holds islands of them, or bare carbon chains.", "crowding": "A fragment's binding weakens as in DFT's layers of it, or of one with the same two or more atoms other than H, and steeply beyond the densest, which a small cell can make too sharp for a large ligand. Any other, and NH3, is raised by the layer's spreading pressure times its van der Waals footprint, and if it's volatile by at most its binding. Any attraction in DFT's layers is left out, unless single atoms gather into islands. A gas with a calculated vapour pressure counts as volatile above 1e-4 Pa, a sharp switch that can itself start or stop the growth. Only this cycle's own layers lend their curves, so another cycle on this face may crowd the same fragment differently. A molecule that may lie on top of the layer takes almost no room, so one that evaporates slowly can pile up past a layer. A metal complex's saddle is raised as its reactants are, and any other by the mean of its two sides. There are no hydrogen bonds between unlike species, so NH3 and H2O are hindered too much. In 5678 of our rev-vdW-DF2 calculations of a fragment or a saddle in a layer of another, made after this rule was chosen, the mean rise was 0.52 eV, and 0.80 eV by this rule, whose mean error was 0.50 eV (77% of the rises' mean size). 40% of those layers were of O, CO, Cl or F, and 75% on pure metals. A full layer can jam, since a step's products need their whole size in it, which can give a false lack of growth. Growth can be very sensitive to those sizes: making one residue 7% smaller cut one cycle's a hundredfold, and giving fragments that differ only in H their own sizes, in place of one, moved some onsets by over 200 K, in several functionals alike. The model also assumes that H crowds only H, that bare metal atoms crowd only each other, that a co-reactant's own O, N, halogen, Si, B, Al or Zn species crowd only each other (but for O beside a halide or oxide precursor), and that all the rest crowd each other. In DFT's layers those groups do crowd each other. The assumption stands in for a real layer's defects and for reactions on top of it, so the groups' amounts can add up to more than a real face holds. One further run has a single group. Where a layer was calculated in two cells, and its lone fragment binds more strongly in the wider one than in the narrower, that gain is left out, as is any smaller repulsion."}, "checks_against_measurements": ["This model missed our pass mark against published processes (70% of each outcome right, and temperatures within 50 K, better than guessing their median and 75% in order). So did an earlier version, whose cases guided its changes. It ran at its own doses, on flat faces, and is fitted to no case, but wasn't built blind to any. Growth counted, self-limited or not, at any temperature that the paper tried, unless one foreign solid stayed favoured. The figures are rev-vdW-DF2's. Its new cases are too few for a pass. Of 6 processes that grew the metal, it grew it in 3, but all of those are just old cases with one more dose. In 6 that grew an oxide or a nitride, it grew no metal, but nothing else either. For 7 precursors, its temperatures of decomposition were a mean 219 K from the published ones (42% of the absolute temperature; +162 K with its sign), or 120 K (23%; +40 K) if their carbon can become graphite, against 85 K for guessing their median. Many of the published ones are only upper bounds, and one is disputed. On the old cases, which are no test of the changes, it grew the metal in 19 of the 24 that did (RPBE in 4, and rev-vdW-DF2 in 2 if every adsorbate crowds every other), and wrongly in 3 of the 11 that didn't. It was off by 78 K (16%; +58 K) in 18 lowest reported temperatures of growth, against 47 K for guessing, and by 267 K (50%; +255 K) in 8 of decomposition, or 126 K (24%; +37 K) with graphite, against 86 K. Temperatures outside 50 to 650 °C count as those ends, and without graphite 9 of the 15 precursors didn't decompose below 650 °C. Most of the processes that grew the metal burn the ligands of Ru, Rh or Ir, and none confirms the model's growth from a chloride, or of a silicide or an aluminide.", "Against the tabulated enthalpies of 26 whole reactions of 12 precursors (halides, carbonyls and RuO₄), for each molecule of precursor, the mean absolute error was 1.57 eV (47% of the mean size) in rev-vdW-DF2, 1.59 (47%) in r²SCAN+rVV10, 1.94 (57%) in optB88-vdW and 1.76 (52%) in RPBE. Every one was too far uphill in every method, so the methods' spread doesn't show this error. VASP repeated three of them in all but RPBE, and was a further 0.05 to 0.36 eV uphill (2% to 13% of the error). In rev-vdW-DF2, 93 differences between them of over 0.3 eV (5.1 on average) were 15% off, and 95% had the right sign. So rev-vdW-DF2 missed our pass mark (0.5 eV and 15%). For 3 that burn two precursors' ligands, the mean absolute error was 5.53 eV (8.9% of the mean size) in rev-vdW-DF2, 4.46 (7.1%) in r²SCAN+rVV10, 5.67 (9.1%) in optB88-vdW and 4.88 (7.8%) in RPBE. So rev-vdW-DF2 missed our pass mark (the same).", "Against 15 barriers of small molecules on Ru, Rh, Ir and NiAl, derived from measurements (three are those of functionals that match molecular beams, one of them RPBE), the mean absolute error was 0.41 eV (46% of the mean size) in rev-vdW-DF2, 0.50 (55%) in r²SCAN+rVV10, 0.35 (39%) in optB88-vdW and 0.16 (18%) in RPBE. On average rev-vdW-DF2 put the 7 from the gas 0.56 eV (77%) too low, the 5 splittings on the surface 0.29 eV (31%) too low and the 3 recombinations 0.28 eV (22%) too high. In rev-vdW-DF2, 29 differences between them of over 0.2 eV (0.87 on average) were 58% off, and 86% had the right sign. So rev-vdW-DF2 missed our pass mark (0.2 eV and 25%, with differences under 50% off and 85% right in sign). RPBE met it. Trends between faces are barely tested. No measured case had a halogen, a precursor or a large ligand, or was on Mo or a silicide.", "Against 9 binding energies of H, O and small molecules on Ru, Rh and Ir, derived from measurements, the mean absolute error was 0.33 eV (29% of the mean size) in rev-vdW-DF2, 0.49 (43%) in r²SCAN+rVV10, 0.33 (29%) in optB88-vdW and 0.29 (25%) in RPBE. In rev-vdW-DF2, all of them were too strong. RPBE's error is mostly that of NH₃ and two alkanes, which it binds too weakly or not at all. In rev-vdW-DF2, 7 differences between them of over 0.2 eV (0.61 on average) were 25% off, and 100% had the right sign. So rev-vdW-DF2 missed our pass mark (0.2 eV and 25%, with differences under 50% off and 85% right in sign). Trends between faces are barely tested. No measured case had a halogen, a precursor or a large ligand, or was on Mo or a compound."], "this_network": {"fragments": 75, "steps": {"with a saddle": 94, "with an estimated top": 2}, "layers": 8}, "how_steps_are_given": "Each functional's list is the reaction energy and the barrier (electronic, in eV), and log10 of the rate constant per second at 200, 300 and 400 °C. All are for the bare face, and count from reactants that lie apart, so crowding changes them. A rate is the constant times each reactant's coverage, and a landing's is for one site at its dose's pressure. The bonds and the prefactor are rev-vdW-DF2's, and the prefactor goes with the electronic barrier at 300 °C. The lists of fastest steps rank only scissions, chosen transfers and desorption, and not additions or most other reverse steps, which may be faster.", "cycle": {"simulation": "rev-vdW-DF2's at 350 °C", "outcome": "self-limited growth", "its last cycle's balance for each Rh atom, to two figures, without traces but with side reactions, which an endless supply of gas can make huge": "Rh(EtCp)(chd)(g) + 8.9 H2(g) → Rh(s) + 0.92 C6H6(g) + 0.11 C2H4(g) + 7.2 CH4(g)", "route": "One closed route along that cycle's net flows, for one unit of Rh. Others run beside it, so its net reaction needn't be the balance.", "net": {"reaction": "Rh(EtCp)(chd)(g) + 35/2 H2(g) → Rh(s) + 13 CH4(g)", "electronic energy, and free energy at 200, 300 and 400 °C with each gas at 1 bar, in eV": {"rev-vdW-DF2": [-13.71, -8.89, -8.41, -7.87], "r²SCAN+rVV10": [-15.4, -10.57, -10.09, -9.55], "optB88-vdW": [-13.72, -8.89, -8.41, -7.87], "RPBE": [-15.45, -10.63, -10.15, -9.61]}, "agreement": "The functionals agree on the sign at 300 °C, where they differ by up to 1.74 eV, or 19% of its mean size.", "by_other_methods": {"about": "Enthalpy at 298 K, partly from measurement. The gases and the solid's free atoms are in each method, in Gaussians, with rev-vdW-DF2's vibrations. The atoms condense by their elements' measured enthalpies of sublimation (CRC Handbook, 2000), and a compound forms from its elements in rev-vdW-DF2. It has no spin–orbit coupling, whose lowering of a heavy atom would put deposition further downhill. No rate or simulation uses it. Against the tabulated enthalpies of 12 reductions of gaseous halides and oxides by H₂, the mean absolute error was 0.46 eV (20% of the mean size) in ωB97M-V, 0.55 (23%) in ωB97M(2) and 0.35 (15%) in CCSD(T). So ωB97M-V missed our pass mark (0.5 eV and 15%). On the 26 reactions by which the slabs' methods were checked, the mean absolute error was 0.72 eV (21% of the mean size) in ωB97M-V, 0.85 (25%) in ωB97M(2) and 0.32 (9.4%) in CCSD(T). On the 3 that burn ligands, the mean absolute error was 1.68 eV (2.7% of the mean size) in ωB97M-V, 1.68 (2.7%) in ωB97M(2) and 0.32 (2.1%) in CCSD(T) (on the 1 that gave a value). No scored case had Rh or Ir.", "enthalpy_at_25_°C_eV": {"CCSD(T)": -12.06, "ωB97M-V": -13.0, "ωB97M(2)": -12.22}}}, "doses": [{"dose": "Rh(EtCp)(chd)", "sum": "Rh(EtCp)(chd)(g) → Rh(s) + 5/3 CCHCHC(C)CHC* + 1/3 CCHCHC* + 17/3 H2(g)", "steps": [{"step": "Rh(EtCp)(chd)(g) → Rh(EtCp)(chd)*", "rev-vdW-DF2": [-1.5, 0.0, 3.7, 3.6, 3.6], "r²SCAN+rVV10": [-1.91, 0.0, 3.7, 3.6, 3.6], "optB88-vdW": [-1.52, 0.0, 3.7, 3.6, 3.6], "RPBE": [0.54, 0.54, -6.9, -5.8, -5.0]}, {"step": "Rh(EtCp)(chd)* → Rh(cyclo[C(CHCH3)CHCHCHCH])(chd)* + H*", "rev-vdW-DF2": [-2.14, 0.36, 10.4, 10.8, 11.2], "r²SCAN+rVV10": [-2.43, 0.32, 10.8, 11.2, 11.5], "optB88-vdW": [-2.07, 0.45, 9.4, 10.1, 10.5], "RPBE": [-0.86, 0.55, 8.3, 9.1, 9.7], "bonds_at_the_saddle": "C–H 1.43 Å", "log10_prefactor": 14.0}, {"step": "Rh(cyclo[C(CHCH3)CHCHCHCH])(chd)* → Rh(chd)* + cyclo[C(CHCH3)CHCHCHCH]*", "rev-vdW-DF2": [-0.38, 6.9, 8.1, 8.9], "r²SCAN+rVV10": [-0.34, 0.6, 6.9, 8.1, 8.9], "optB88-vdW": [-0.37, 0.62, 6.8, 8.0, 8.8], "RPBE": [-1.04, 0.57, 7.3, 8.4, 9.1], "bonds_at_the_saddle": "Rh–C 3.06 Å", "log10_prefactor": 13.4}, {"step": "Rh(chd)* → Rh(cyclo[CH2CHCHCHCHCH])* + H*", "rev-vdW-DF2": [-0.45, 0.58, 6.8, 7.7, 8.3], "r²SCAN+rVV10": [-0.64, 0.51, 7.5, 8.3, 8.8], "optB88-vdW": [-0.33, 0.63, 6.2, 7.2, 7.9], "RPBE": [0.3, 1.04, 1.8, 3.5, 4.8], "bonds_at_the_saddle": "C–H 1.18 Å", "log10_prefactor": 12.7}, {"step": "Rh(cyclo[CH2CHCHCHCHCH])* → Rh* + cyclo[CH2CHCHCHCHCH]*", "note": "Its top is the highest of several saddles.", "rev-vdW-DF2": [-0.04, 0.8, 4.4, 5.8, 6.9], "r²SCAN+rVV10": [-0.05, 0.88, 3.5, 5.1, 6.2], "optB88-vdW": [-0.01, 0.79, 4.4, 5.9, 6.9], "RPBE": [0.1, 0.73, 5.1, 6.4, 7.3], "bonds_at_the_saddle": "Rh–C 2.10 Å", "log10_prefactor": 12.8}, {"step": "cyclo[C(CHCH3)CHCHCHCH]* → cyclo[C(CHCH2)CHCHCHCH]* + H*", "rev-vdW-DF2": [-0.15, 0.6, 7.4, 8.3, 9.0], "r²SCAN+rVV10": [-0.24, 0.57, 7.7, 8.6, 9.2], "optB88-vdW": [-0.04, 0.71, 6.2, 7.4, 8.2], "RPBE": [0.04, 0.75, 5.9, 7.1, 7.9], "bonds_at_the_saddle": "C–H 1.34 Å", "log10_prefactor": 13.6}, {"step": "cyclo[C(CHCH2)CHCHCHCH]* → cyclo[C(CHCH)CHCHCHCH]* + H*", "rev-vdW-DF2": [0.0, 0.54, 8.7, 9.5, 10.0], "r²SCAN+rVV10": [-0.07, 0.51, 9.0, 9.7, 10.2], "optB88-vdW": [0.11, 0.64, 7.6, 8.5, 9.2], "RPBE": [0.12, 0.66, 7.4, 8.4, 9.1], "bonds_at_the_saddle": "C–H 1.61 Å", "log10_prefactor": 14.2}, {"step": "cyclo[C(CHCH)CHCHCHCH]* → cyclo[C(CHC)CHCHCHCH]* + H*", "rev-vdW-DF2": [0.0, 0.55, 8.5, 9.3, 9.9], "r²SCAN+rVV10": [-0.05, 0.56, 8.4, 9.3, 9.9], "optB88-vdW": [0.05, 0.62, 7.8, 8.8, 9.4], "RPBE": [0.02, 0.59, 8.0, 9.0, 9.6], "bonds_at_the_saddle": "C–H 1.59 Å", "log10_prefactor": 14.2}, {"step": "cyclo[C(CHC)CHCHCHCH]* → CHCHCHC(CH)CHC*", "rev-vdW-DF2": [0.55, 1.17, 0.9, 3.0, 4.5], "r²SCAN+rVV10": [0.51, 1.19, 0.7, 2.8, 4.3], "optB88-vdW": [0.66, 1.26, -0.1, 2.2, 3.8], "RPBE": [0.67, 1.26, -0.1, 2.2, 3.8], "bonds_at_the_saddle": "C–C 1.99 Å", "log10_prefactor": 13.3}, {"step": "CHCHCHC(CH)CHC* → CCHCHC(CH)CHC* + H*", "rev-vdW-DF2": [-0.14, 0.44, 9.7, 10.4, 10.8], "r²SCAN+rVV10": [-0.21, 0.41, 10.0, 10.6, 11.0], "optB88-vdW": [-0.07, 0.51, 9.0, 9.8, 10.3], "RPBE": [-0.1, 0.49, 9.2, 9.9, 10.5], "bonds_at_the_saddle": "C–H 1.59 Å", "log10_prefactor": 14.2}, {"step": "cyclo[CH2CHCHCHCHCH]* → C6H6* + H*", "rev-vdW-DF2": [-0.6, 0.34, 10.4, 10.8, 11.2], "r²SCAN+rVV10": [-0.66, 0.33, 10.4, 10.9, 11.2], "optB88-vdW": [-0.53, 0.43, 9.5, 10.1, 10.5], "RPBE": [-0.47, 0.44, 9.3, 10.0, 10.4], "bonds_at_the_saddle": "C–H 1.51 Å", "log10_prefactor": 13.8}, {"step": "CCHCHC(CH)CHC* → CCHCHC(C)CHC* + H*", "rev-vdW-DF2": [-0.15, 0.42, 10.3, 10.9, 11.3], "r²SCAN+rVV10": [-0.17, 0.44, 10.0, 10.7, 11.1], "optB88-vdW": [-0.15, 0.42, 10.2, 10.8, 11.3], "RPBE": [-0.29, 0.3, 11.5, 11.9, 12.2], "bonds_at_the_saddle": "C–H 1.59 Å", "log10_prefactor": 14.6}, {"step": "C6H6* → cyclo[CCHCHCHCHCH]* + H*", "rev-vdW-DF2": [0.63, 1.13, 3.0, 4.9, 6.2], "r²SCAN+rVV10": [0.56, 1.11, 3.2, 5.1, 6.4], "optB88-vdW": [0.72, 1.22, 2.1, 4.1, 5.5], "RPBE": [0.7, 1.21, 2.2, 4.2, 5.6], "bonds_at_the_saddle": "C–H 1.72 Å", "log10_prefactor": 14.8}, {"step": "cyclo[CCHCHCHCHCH]* → cyclo[CCCHCHCHCH]* + H*", "rev-vdW-DF2": [0.38, 1.03, 4.0, 5.8, 7.1], "r²SCAN+rVV10": [0.47, 1.14, 2.8, 4.8, 6.2], "optB88-vdW": [0.28, 0.94, 5.0, 6.6, 7.8], "RPBE": [-0.12, 0.56, 9.0, 9.9, 10.6], "bonds_at_the_saddle": "C–H 1.47 Å", "log10_prefactor": 14.8}, {"step": "cyclo[CCCHCHCHCH]* → CCHCHCHCHC*", "rev-vdW-DF2": [-0.56, 0.77, 5.6, 6.9, 7.9], "r²SCAN+rVV10": [-0.77, 0.78, 5.4, 6.8, 7.8], "optB88-vdW": [-0.36, 0.84, 4.8, 6.3, 7.3], "RPBE": [-0.05, 0.8, 5.2, 6.6, 7.6], "bonds_at_the_saddle": "C–C 1.95 Å", "log10_prefactor": 13.7}, {"step": "CCHCHCHCHC* → CCHCHCCHC* + H*", "rev-vdW-DF2": [0.15, 0.88, 6.1, 7.5, 8.4], "r²SCAN+rVV10": [0.08, 0.96, 5.3, 6.8, 7.8], "optB88-vdW": [0.28, 0.93, 5.6, 7.1, 8.1], "RPBE": [0.29, 0.82, 6.7, 8.0, 8.9], "bonds_at_the_saddle": "C–H 1.54 Å", "log10_prefactor": 15.2}, {"step": "CCHCHCCHC* → CHCCHCHC* + C*", "times": "1/3", "rev-vdW-DF2": [0.24, 1.34, -0.4, 2.0, 3.8], "r²SCAN+rVV10": [0.23, 1.43, -1.3, 1.3, 3.1], "optB88-vdW": [0.16, 1.23, 0.8, 3.0, 4.6], "RPBE": [0.08, 1.16, 1.5, 3.6, 5.1], "bonds_at_the_saddle": "C–C 2.15 Å", "log10_prefactor": 13.8}, {"step": "CHCCHCHC* → CCHCHC* + CH*", "times": "1/3", "rev-vdW-DF2": [-0.42, 0.83, 4.2, 5.6, 6.7], "r²SCAN+rVV10": [0.8, 4.5, 5.9, 6.9], "optB88-vdW": [-0.27, 0.89, 3.6, 5.1, 6.3], "RPBE": [-0.22, 0.88, 3.6, 5.2, 6.3], "bonds_at_the_saddle": "C–C 2.35 Å", "log10_prefactor": 13.0}, {"step": "CH* → C* + H*", "times": "1/3", "rev-vdW-DF2": [0.28, 1.03, 3.5, 5.2, 6.4], "r²SCAN+rVV10": [0.17, 0.98, 3.9, 5.6, 6.8], "optB88-vdW": [0.35, 1.09, 2.8, 4.6, 5.9], "RPBE": [0.37, 1.1, 2.7, 4.5, 5.9], "bonds_at_the_saddle": "C–H 1.61 Å", "log10_prefactor": 14.2}, {"step": "CCHCHCCHC* + C* → CCHCHC(C)CHC*", "times": "2/3", "rev-vdW-DF2": [-0.17, 1.01, 2.2, 4.1, 5.4], "r²SCAN+rVV10": [0.02, 1.21, 0.1, 2.4, 4.0], "optB88-vdW": [-0.27, 0.92, 3.2, 4.9, 6.2], "RPBE": [-0.36, 0.86, 3.8, 5.4, 6.6], "bonds_at_the_saddle": "C–C 2.33 Å", "log10_prefactor": 13.0}, {"step": "2 H* → H2*, with no saddle by assumption", "times": "17/3", "note": "Many starts of H2* fell apart as they relaxed on the learned potential PET-MAD, so the simulation lets it split and rejoin with no saddle, beside any path that has one. DFT didn't test that.", "reaction_energy_eV": {"rev-vdW-DF2": 0.57, "r²SCAN+rVV10": 0.62, "optB88-vdW": 0.53, "RPBE": 0.53}}, {"step": "H2* → H2(g)", "times": "17/3", "rev-vdW-DF2": [0.47, 0.47, 9.4, 10.2, 10.7], "r²SCAN+rVV10": [0.65, 0.65, 7.4, 8.6, 9.3], "optB88-vdW": [0.39, 0.39, 10.3, 10.9, 11.3], "RPBE": [0.22, 0.22, 12.0, 12.3, 12.6], "log10_prefactor": 14.3}, {"step": "Rh* → Rh(s)", "reaction_energy_eV": {"rev-vdW-DF2": -1.55, "r²SCAN+rVV10": -1.62, "optB88-vdW": -1.47, "RPBE": -1.36}}]}, {"dose": "H2", "sum": "5/3 CCHCHC(C)CHC* + 1/3 CCHCHC* + 139/6 H2(g) → 13 CH4(g)", "steps": [{"step": "CCHCHC(C)CHC* → CCHCHCCHC* + C*", "times": "5/3", "rev-vdW-DF2": [0.17, 1.19, 0.7, 2.9, 4.4], "r²SCAN+rVV10": [-0.02, 1.19, 0.7, 2.8, 4.4], "optB88-vdW": [0.27, 1.19, 0.7, 2.9, 4.4], "RPBE": [0.36, 1.22, 0.4, 2.6, 4.1], "bonds_at_the_saddle": "C–C 2.33 Å", "log10_prefactor": 13.3}, {"step": "CCHCHCCHC* → CHCCHCHC* + C*", "times": "5/3", "values": "as above"}, {"step": "CHCCHCHC* → CCHCHC* + CH*", "times": "5/3", "values": "as above"}, {"step": "CCHCHC* → CHCHC* + C*", "times": "2", "rev-vdW-DF2": [0.54, 1.53, -2.7, 0.0, 2.0], "r²SCAN+rVV10": [0.39, 1.54, -2.8, 0.0, 1.9], "optB88-vdW": [0.56, 1.56, -3.1, -0.3, 1.7], "RPBE": [0.59, 1.58, -3.3, -0.4, 1.6], "bonds_at_the_saddle": "C–C 2.08 Å", "log10_prefactor": 13.5}, {"step": "CHCHC* → CHC* + CH*", "times": "2", "rev-vdW-DF2": [-0.07, 1.14, 2.0, 4.1, 5.5], "r²SCAN+rVV10": [-0.16, 1.19, 1.5, 3.6, 5.1], "optB88-vdW": [0.0, 1.17, 1.7, 3.8, 5.2], "RPBE": [-0.01, 1.18, 1.6, 3.7, 5.2], "bonds_at_the_saddle": "C–C 2.00 Å", "log10_prefactor": 14.1}, {"step": "H2(g) → H2*", "times": "139/6", "rev-vdW-DF2": [-0.47, 0.0, 5.8, 5.7, 5.7], "r²SCAN+rVV10": [-0.65, 0.0, 5.8, 5.7, 5.7], "optB88-vdW": [-0.39, 0.0, 5.8, 5.7, 5.7], "RPBE": [-0.22, 0.0, 5.8, 5.7, 5.7]}, {"step": "H2* → 2 H*", "times": "139/6", "rev-vdW-DF2": [-0.57, 0.02, 13.0, 13.1, 13.1], "r²SCAN+rVV10": [-0.62, 0.01, 13.0, 13.1, 13.1], "optB88-vdW": [-0.53, 0.04, 13.0, 13.1, 13.1], "RPBE": [-0.53, 0.03, 13.0, 13.1, 13.1], "bonds_at_the_saddle": "H–H 1.17 Å", "log10_prefactor": 13.3}, {"step": "CHC* + H* → C2H2*", "times": "2", "rev-vdW-DF2": [-0.27, 0.7, 6.0, 7.3, 8.3], "r²SCAN+rVV10": [-0.17, 0.75, 5.4, 6.8, 7.8], "optB88-vdW": [-0.4, 0.7, 6.0, 7.3, 8.3], "RPBE": [-0.39, 0.7, 6.0, 7.3, 8.2], "bonds_at_the_saddle": "C–H 1.61 Å", "log10_prefactor": 13.5}, {"step": "C2H2* → 2 CH*", "times": "2", "rev-vdW-DF2": [-0.46, 0.68, 6.0, 7.1, 8.0], "r²SCAN+rVV10": [-0.57, 0.65, 6.3, 7.4, 8.2], "optB88-vdW": [-0.4, 0.73, 5.4, 6.7, 7.6], "RPBE": [-0.4, 0.72, 5.5, 6.8, 7.7], "bonds_at_the_saddle": "C–C 2.31 Å", "log10_prefactor": 13.1}, {"step": "C* + H* → CH*", "times": "16/3", "rev-vdW-DF2": [-0.28, 0.74, 5.5, 6.9, 7.8], "r²SCAN+rVV10": [-0.17, 0.82, 4.7, 6.2, 7.3], "optB88-vdW": [-0.35, 0.74, 5.5, 6.9, 7.9], "RPBE": [-0.37, 0.73, 5.6, 7.0, 8.0], "bonds_at_the_saddle": "C–H 1.61 Å", "log10_prefactor": 13.4}, {"step": "CH* + H* → CH2*", "times": "13", "rev-vdW-DF2": [0.59, 0.64, 6.3, 7.5, 8.4], "r²SCAN+rVV10": [0.65, 0.69, 5.7, 7.1, 8.0], "optB88-vdW": [0.56, 0.64, 6.3, 7.6, 8.4], "RPBE": [0.55, 0.62, 6.6, 7.8, 8.6], "bonds_at_the_saddle": "C–H 1.44 Å", "log10_prefactor": 13.2}, {"step": "CH2* + H* → CH3*", "times": "13", "rev-vdW-DF2": [0.18, 0.59, 6.7, 7.9, 8.7], "r²SCAN+rVV10": [0.23, 0.64, 6.1, 7.4, 8.3], "optB88-vdW": [0.12, 0.58, 6.8, 7.9, 8.8], "RPBE": [0.14, 0.58, 6.8, 7.9, 8.8], "bonds_at_the_saddle": "C–H 1.58 Å", "log10_prefactor": 13.1}, {"step": "CH3* + H* → CH4*", "times": "13", "rev-vdW-DF2": [0.05, 0.67, 6.7, 8.0, 9.0], "r²SCAN+rVV10": [0.22, 0.79, 5.3, 6.9, 8.1], "optB88-vdW": [-0.15, 0.57, 7.7, 8.9, 9.8], "RPBE": [-0.47, 0.44, 9.0, 10.0, 10.7], "bonds_at_the_saddle": "C–H 1.55 Å", "log10_prefactor": 13.9}, {"step": "CH4* → CH4(g)", "times": "13", "rev-vdW-DF2": [0.14, 0.14, 11.2, 11.3, 11.3], "r²SCAN+rVV10": [0.21, 0.21, 10.6, 10.8, 10.9], "optB88-vdW": [0.19, 0.19, 10.8, 10.9, 11.0], "RPBE": [-0.11, 0.0, 13.0, 13.1, 13.1], "log10_prefactor": 12.6}]}]}, "competing_reactions": {"fastest_steps_of_each_reactant_and_ligand": {"Rh(EtCp)(chd)*": [{"step": "Rh(EtCp)(chd)* → Rh(cyclo[C(CHCH3)CHCHCHCH])(chd)* + H*", "values": "as above"}, {"step": "Rh(EtCp)(chd)* → Rh(chd)* + (EtCp)*", "note": "Its top isn't a converged saddle, but is held where a learned potential's was.", "rev-vdW-DF2": [-2.06, 0.37, 9.2, 9.7, 10.2], "r²SCAN+rVV10": [-2.21, 0.36, 9.2, 9.8, 10.2], "optB88-vdW": [-2.06, 0.36, 9.2, 9.8, 10.2], "RPBE": [-1.63, 0.64, 6.2, 7.3, 8.1], "log10_prefactor": 13.0}, {"step": "Rh(EtCp)(chd)* → Rh(cyclo[CH2CHCHCHCHCH])(EtCp)* + H*", "rev-vdW-DF2": [-2.26, 0.77, 6.1, 7.3, 8.2], "r²SCAN+rVV10": [-2.59, 0.81, 5.6, 6.9, 7.8], "optB88-vdW": [-2.11, 0.76, 6.1, 7.3, 8.2], "RPBE": [-0.92, 7.7, 8.7, 9.3], "bonds_at_the_saddle": "C–H 1.48 Å", "log10_prefactor": 14.0}, {"step": "Rh(EtCp)(chd)* → Rh(EtCp)(chd)(g)", "rev-vdW-DF2": [1.5, 1.5, 1.8, 4.5, 6.4], "r²SCAN+rVV10": [1.91, 1.91, -2.6, 0.9, 3.3], "optB88-vdW": [1.52, 1.52, 1.6, 4.4, 6.3], "RPBE": [-0.54, 0.0, 13.0, 13.1, 13.1], "log10_prefactor": 17.7}], "H2*": [{"step": "H2* → 2 H*", "values": "as above"}, {"step": "H2* → H2(g)", "values": "as above"}], "(EtCp)*": [{"step": "(EtCp)* → cyclo[C(CHCH3)CHCHCHCH]* + H*", "rev-vdW-DF2": [-0.46, 0.34, 10.3, 10.8, 11.2], "r²SCAN+rVV10": [-0.56, 0.31, 10.7, 11.1, 11.4], "optB88-vdW": [-0.39, 0.43, 9.4, 10.1, 10.5], "RPBE": [-0.27, 0.48, 8.9, 9.7, 10.2], "bonds_at_the_saddle": "C–H 1.42 Å", "log10_prefactor": 13.8}], "chd*": [{"step": "chd* → cyclo[CH2CHCHCHCHCH]* + H*", "rev-vdW-DF2": [-0.62, 0.29, 10.2, 10.7, 11.1], "r²SCAN+rVV10": [-0.73, 0.28, 10.3, 10.8, 11.1], "optB88-vdW": [-0.52, 0.32, 9.9, 10.4, 10.8], "RPBE": [-0.45, 0.31, 10.0, 10.5, 10.9], "bonds_at_the_saddle": "C–H 1.14 Å", "log10_prefactor": 13.3}, {"step": "chd* → chd(g)", "rev-vdW-DF2": [2.4, 2.4, -7.2, -2.7, 0.4], "r²SCAN+rVV10": [2.81, 2.81, -11.5, -6.3, -2.7], "optB88-vdW": [2.3, 2.3, -6.1, -1.9, 1.1], "RPBE": [0.7, 0.7, 11.0, 12.2, 13.1], "log10_prefactor": 18.4}]}, "the_precursor_alone": {"about": "One dose and purge of the precursor on the clean face at 400 °C, in rev-vdW-DF2's simulation.", "gases_given_off_less_taken_up_per_nm2": {"H2(g)": 8.4, "Rh(EtCp)(chd)(g)": -1.6, "C6H6(g)": 0.23, "chd(g)": 0.022}, "left_on_each_nm2": {"CCHCHC(C)CHC*": 2.4, "CCHCHC*": 0.47}, "one_of_its_routes": "Rh(EtCp)(chd)(g) → Rh(s) + C6H6(g) + CCHCHC(C)CHC* + 4 H2(g)", "steps": [{"step": "Rh(EtCp)(chd)(g) → Rh(EtCp)(chd)*", "values": "as above"}, {"step": "Rh(EtCp)(chd)* → Rh(cyclo[C(CHCH3)CHCHCHCH])(chd)* + H*", "values": "as above"}, {"step": "Rh(cyclo[C(CHCH3)CHCHCHCH])(chd)* → Rh(chd)* + cyclo[C(CHCH3)CHCHCHCH]*", "values": "as above"}, {"step": "Rh(chd)* → Rh(cyclo[CH2CHCHCHCHCH])* + H*", "values": "as above"}, {"step": "Rh(cyclo[CH2CHCHCHCHCH])* → Rh* + cyclo[CH2CHCHCHCHCH]*", "values": "as above"}, {"step": "cyclo[C(CHCH3)CHCHCHCH]* → cyclo[C(CHCH2)CHCHCHCH]* + H*", "values": "as above"}, {"step": "cyclo[C(CHCH2)CHCHCHCH]* → cyclo[C(CHCH)CHCHCHCH]* + H*", "values": "as above"}, {"step": "cyclo[C(CHCH)CHCHCHCH]* → cyclo[C(CHC)CHCHCHCH]* + H*", "values": "as above"}, {"step": "cyclo[C(CHC)CHCHCHCH]* → CHCHCHC(CH)CHC*", "values": "as above"}, {"step": "CHCHCHC(CH)CHC* → CCHCHC(CH)CHC* + H*", "values": "as above"}, {"step": "cyclo[CH2CHCHCHCHCH]* → C6H6* + H*", "values": "as above"}, {"step": "CCHCHC(CH)CHC* → CCHCHC(C)CHC* + H*", "values": "as above"}, {"step": "C6H6* → C6H6(g)", "rev-vdW-DF2": [2.39, 2.39, -7.8, -3.4, -0.4], "r²SCAN+rVV10": [2.81, 2.81, -12.3, -7.1, -3.5], "optB88-vdW": [2.21, 2.21, -5.9, -1.8, 1.0], "RPBE": [11.1, 12.2, 13.0], "log10_prefactor": 17.6}, {"step": "2 H* → H2*, with no saddle by assumption", "times": "4", "values": "as above"}, {"step": "H2* → H2(g)", "times": "4", "values": "as above"}, {"step": "Rh* → Rh(s)", "values": "as above"}]}, "by_thermodynamics": {"about": "Each reactant's most favourable overall reaction by itself or with the film, whatever its rate, among the calculated solids and this network's gases, by rev-vdW-DF2's free energy at 300 °C.", "Rh(EtCp)(chd)": {"reaction": "Rh(EtCp)(chd)(g) → Rh(s) + 35/4 C(s) + 17/4 CH4(g)", "electronic energy, and free energy at 200, 300 and 400 °C with each gas at 1 bar, in eV": {"rev-vdW-DF2": [-5.1, -7.24, -7.64, -8.02], "r²SCAN+rVV10": [-5.25, -7.4, -7.79, -8.17], "optB88-vdW": [-5.29, -7.44, -7.83, -8.21], "RPBE": [-4.25, -6.39, -6.79, -7.17]}, "agreement": "The functionals agree on the sign at 300 °C, where they differ by up to 1.04 eV, or 14% of its mean size."}, "H2": "none"}, "decomposition_in_the_gas": {"method": "Single points in Gaussian bases in our DFT code, on PBE0-D3(BJ) structures, for the single steps that a search with the learned potential OrbMol-v2 found likeliest. Saddles have transition-state theory's rates, and bonds that break without one a ceiling, from rejoining at every collision. The rates are for 10 Pa of the vapour in 100 Pa of N2, and are forward ones alone, so less is lost where the products rejoin. Surfaces, chains and routes of several steps aren't counted, and can be far faster. Against 5 measured rates of silanes' and aluminium alkyls' eliminations at high pressure, the rates were off by a mean factor of 18.1 in ωB97M-V, 19.8 in PBE0-D3(BJ) and 86.0 in r²SCAN-D4. As free-energy barriers, in ωB97M-V, 8 differences between them of over 0.2 eV (0.68 on average) were 29% off, and 100% had the right sign. So ωB97M-V missed our pass mark (tenfold, with differences under 50% off and 85% right in sign). No transition metal's rate was checked, nor the slowing at low pressure. These rates aren't in the simulation.", "Rh(EtCp)(chd)": {"fastest_at_400_°C": "Rh(EtCp)(chd) → Rh(EtCp) + chd", "doubts": ["A cyclic diene can pass its hydrogens to the metal and on to another ligand, or lose them as H2, in several steps, which the total lacks.", "Some of these results are doubtful; see the notes after them."], "log10 of a ceiling on the calculated channels' forward rate per second at 200, 300 and 400 °C": {"ωB97M-V": [-13.1, -7.1, -2.9], "PBE0-D3(BJ)": [-15.3, -8.9, -4.4], "r²SCAN-D4": [-17.5, -10.7, -6.0], "ωB97M(2)": [-20.3, -13.0, -7.9], "CCSD(T)": [-18.8, -11.8, -6.9]}, "notes_on_the_results": {"doubts": ["The fastest channel, Rh(EtCp)(chd) → Rh(EtCp) + chd, needs a change of spin, so its real rate may be lower by many powers of ten.", "ωB97M-V's energy of Rh(EtCp)(chd) → Rh(EtCp) + chd is 52 kJ/mol below CCSD(T)'s 373 (both electronic), so the main value is unsure."]}}, "H2": {"fastest_at_400_°C": "H2 → 2 H", "log10 of a ceiling on the calculated channels' forward rate per second at 200, 300 and 400 °C": {"ωB97M-V": [-39.8, -31.6, -25.8], "PBE0-D3(BJ)": [-38.0, -30.1, -24.5], "r²SCAN-D4": [-39.4, -31.3, -25.6], "ωB97M(2)": [-39.8, -31.6, -25.8], "CCSD(T)": [-40.2, -31.9, -26.1]}}}}, "simulated_growth": {"about": "Simulated every 25 °C. Growth is the metal's atoms a nm² in the last cycle, and counts from 0.15. It's unlimited, as in chemical vapour deposition, if it's over 30 or if a dose of the precursor by itself still deposits over a quarter as much after 200 to 1,900 s of it, on the shared steps, which lack any traps or routes that this cycle's add. That deposit may then still be changing, by tenfold or more. What one reactant deposits otherwise is named at about that share, and etching is a net loss of the metal. Such rates assume an endless supply of gas. Self-limited growth needn't be saturated, since the cycle may clear the residues that stop a reactant by itself. A window is where growth is self-limited, the metal's share of the deposit is within 9 at.% of the film's, the precursor doesn't go on depositing with its residues, and no foreign solid is named. One is named only if it's favoured at the end of every dose (in unlimited growth, of the precursor's), among the elements and the incomplete set of compounds, nearly all binary, that were calculated. The face also has to hold over one atom a nm² of each of its foreign elements, even if only in whole ligands, so a solid may be favoured within a window too. Of several, the one that gains most for each of its atoms is named, though another may be more stable. All four functionals put every checked deposition from a halide, a carbonyl or RuO4 too far uphill, by about half of its enthalpy's mean size, so a lack of growth, or etching, may be false even where they agree.", "doubt": "The precursor's carbon has no sink in the model's main runs, so any that stays shuts the face, and limits the growth by assumption. A lack of deposition by the precursor alone, or a window's upper end, is therefore no sign that it's stable. In the other limit, if its carbon can also become graphite with no barrier, which may be too easy, the precursor alone first goes on depositing at 325 °C in rev-vdW-DF2. Only bare C atoms and chains become graphite, so any other fragments can jam the face, and delay that by over 100 K.", "rev-vdW-DF2": {"outcomes": {"50 to 175 °C": "no growth of Rh", "200 to 250 °C": "no growth of Rh, with solid C favoured", "275 °C": "self-limited growth, with solid C favoured", "300 to 650 °C": "self-limited growth"}, "°C": [100, 150, 200, 250, 300, 350, 400], "Rh in a cycle": [0, 0.017, 0.04, 0.05, 2.0, 1.7, 1.6], "Rh from the precursor alone, with no sink for its carbon": [0, 0, 0, 0, 0, 0, 0], "Rh from the precursor alone, if its residues can form solids, and its carbon graphite, with no barrier": [0, 0, 0, 0.007, 0, 3.3, 6.0], "still_changing_in_the_last_cycle": "250 °C", "C left in broken ligands by its first dose": [18, 18, 19, 19, 19, 19, 19], "at_250_°C_where_the_cycles_give_no_growth": {"left_on_each_nm2": {"CCHCHC*": 2.7, "CCHCHC(C)CHC*": 0.81, "CCHCCHC*": 0.28}, "most_limiting_step": "CCHCHC(C)CHC* → CCHCHCCHC* + C*, in the dose and purge of H2. Its barrier on the bare face is 1.19 eV. Made ten times faster both ways, it raises the growth a few cycles later from 0.047 to 0.36, the most of 25 tried that pile up no residue. Over the last 20 of 200 more cycles the mean growth is 0.35 with that haste, and 0.012 without."}}, "r²SCAN+rVV10": {"outcomes": {"50 to 275 °C": "no growth of Rh", "300 to 650 °C": "self-limited growth"}, "°C": [100, 150, 200, 250, 300, 350, 400], "Rh in a cycle": [0, 2.7, 2.5, 2.1], "Rh from the precursor alone, with no sink for its carbon": [0, 0, 0, 0, 0, 0, 0], "Rh from the precursor alone, if its residues can form solids, and its carbon graphite, with no barrier": [0, 0, 0, 0, 0.017, 3.3, 3.7], "still_changing_in_the_last_cycle": "250 °C", "C left in broken ligands by its first dose": [19, 20, 20, 20, 20, 20, 20], "at_275_°C_where_the_cycles_give_no_growth": {"left_on_each_nm2": {"CCHCHC*": 4.4}, "most_limiting_step": "None was found within a few cycles, but making CHCCHC* → CCHC* + CH* ten times faster both ways helps later. Over the last 20 of 200 more cycles the mean growth is 0.006 with that haste, and 0.0036 without. No other step was followed so long."}}, "optB88-vdW": {"outcomes": {"50 to 175 °C": "no growth of Rh", "200 to 225 °C": "no growth of Rh, with solid C favoured", "250 to 275 °C": "self-limited growth, with solid C favoured", "300 to 650 °C": "self-limited growth"}, "°C": [100, 150, 200, 250, 300, 350, 400], "Rh in a cycle": [0, 0.0093, 0.026, 0.32, 2.0, 1.7, 1.5], "Rh from the precursor alone, with no sink for its carbon": [0, 0, 0, 0, 0, 0, 0], "Rh from the precursor alone, if its residues can form solids, and its carbon graphite, with no barrier": [0, 0, 0, 0, 0, 3.4, 5.8], "C left in broken ligands by its first dose": [18, 18, 18, 18, 18, 18, 18], "at_225_°C_where_the_cycles_give_no_growth": {"left_on_each_nm2": {"CCHCHC(C)CHC*": 2.5, "CCHCHC*": 0.1, "CCHCCHC*": 0.054}, "most_limiting_step": "Rh(EtCp)(chd)* → Rh(cyclo[C(CHCH3)CHCHCHCH])(chd)* + H*, in the dose and purge of Rh(EtCp)(chd). Its barrier on the bare face is 0.45 eV. Made ten times faster both ways, it raises the growth a few cycles later from 0.036 to 0.097, the most of 18 tried that pile up no residue. Over the last 20 of 200 more cycles the mean growth is 0.093 with that haste, and 0.036 without."}}, "RPBE": {"outcomes": {"50 to 650 °C": "no growth of Rh"}, "°C": [100, 150, 200, 250, 300, 350, 400], "Rh in a cycle": [0, 0, 0, 0, 0, 0, 0], "Rh from the precursor alone, with no sink for its carbon": [0, 0, 0, 0, 0, 0, 0], "Rh from the precursor alone, if its residues can form solids, and its carbon graphite, with no barrier": [0, 0, 0, 0, 0, 0, 0], "C left in broken ligands by its first dose": [0, 0, 0, 0, 0, 0, 0], "at_400_°C_where_the_cycles_give_no_growth": {"left_on_each_nm2": {}, "most_limiting_step": "Rh(EtCp)(chd)* → Rh(cyclo[C(CHCH3)CHCHCHCH])(chd)* + H*, in the dose and purge of Rh(EtCp)(chd). Its barrier on the bare face is 0.55 eV. Made ten times faster both ways, it raises the growth a few cycles later from 1.8e-07 to 1.3e-06, the most of 32 tried that pile up no residue. Over the last 20 of 200 more cycles the mean growth is 1.3e-06 with that haste, and 1.8e-07 without."}}, "rev-vdW-DF2, if every adsorbate crowds every other": {"50 to 150 °C": "no growth of Rh", "175 to 250 °C": "no growth of Rh, with solid C favoured", "275 to 300 °C": "self-limited growth, with solid C favoured", "325 to 650 °C": "self-limited growth"}}, "one_simulated_cycle": {"about": "Cycle 3 of rev-vdW-DF2's simulation at 350 °C, on each nm². Only the largest amounts are given.", "doses": [{"dose": "Rh(EtCp)(chd)", "gases_given_off_less_taken_up": {"H2(g)": 8.8, "Rh(EtCp)(chd)(g)": -1.7, "C6H6(g)": 0.6, "chd(g)": 0.016}, "left_after_its_purge": {"CCHCHC(C)CHC*": 2.5, "CCHCHC*": 0.38}}, {"dose": "H2", "gases_given_off_less_taken_up": {"H2(g)": -24, "CH4(g)": 12, "C6H6(g)": 1.0, "C2H4(g)": 0.18}, "left_after_its_purge": {}}]}, "simulated_window_up_to_400_°C": {"rev-vdW-DF2": "300 to 400 °C", "r²SCAN+rVV10": "300 to 400 °C", "optB88-vdW": "300 to 400 °C", "RPBE": "none", "agreement": "The functionals disagree on whether there is one.", "rev-vdW-DF2, if every adsorbate crowds every other": "325 to 400 °C", "what the precursor's own deposition leaves of each window if its carbon can also become graphite with no barrier": {"rev-vdW-DF2": "300 °C", "r²SCAN+rVV10": "300 to 325 °C", "optB88-vdW": "300 °C"}, "caveat": "Within rev-vdW-DF2's window, a long dose of the precursor by itself favours solid C. It might go on decomposing on that solid, which the model can't show, so a real window may end far lower.", "solids_within_a_cycle": "At 350 °C rev-vdW-DF2 favours solid C after Rh(EtCp)(chd), by 0.81 eV an atom. The model keeps such atoms on top, for another dose to remove, so a real film may be less pure, or that solid.", "self-limited growth, without the window's other conditions": {"rev-vdW-DF2": "275 to 400 °C", "r²SCAN+rVV10": "300 to 400 °C", "optB88-vdW": "250 to 400 °C", "RPBE": "none"}}}